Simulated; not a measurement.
{"formula": "PbP2O6", "space_group": "P2_1/c", "property": "Bader charges", "method": {"name": "r²SCAN, with Bader's analysis of the density", "program": "our DFT code", "known_error": "In our tests on over 100 crystals, our DFT code's and VASP's mean charges of an element differed by 0.01 e in the median, and by about 0.3 e at most, in perchlorates, where our DFT code's match a calculation with all the electrons."}, "notes": ["Sites are numbered by element in the order of the structure's list, and are given only where an element's atoms differ by 0.05 e or more.", "A Bader charge is not an oxidation state: in a salt it's usually smaller, and in an alloy it also counts how the atoms share the space.", "Our own script averages the atoms' charges, and gives any maximum of the density on a bond between two like atoms of a non-metal or metalloid to those atoms.", "The values leave out spin–orbit coupling.", "The remaining notes are on the crystal's structure and ground state.", "The gap in r²SCAN is typically 20 to 30% too narrow, by our tests.", "With spin–orbit coupling a gap in r²SCAN is usually too narrow, so it needn't be nearer the real one than the gap without."], "caution": "The crystal's structure or ground state is in some doubt; see the notes after the results.", "structure": {"cell": {"a": 7.318, "b": 8.03, "c": 17.418, "beta": 91.26}, "sites": [["Pb", "4e", 0.019, 0.1456, 0.3242], ["Pb", "4e", 0.4748, 0.6208, 0.1033], ["P", "4e", 0.1376, 0.197, 0.5409], ["P", "4e", 0.2356, 0.0169, 0.1417], ["P", "4e", 0.2506, 0.7157, 0.9106], ["P", "4e", 0.3708, 0.5151, 0.3079], ["O", "4e", 0.0729, 0.7493, 0.9592], ["O", "4e", 0.0766, 0.0564, 0.1903], ["O", "4e", 0.1709, 0.058, 0.5971], ["O", "4e", 0.1891, 0.1712, 0.4596], ["O", "4e", 0.2142, 0.6035, 0.8434], ["O", "4e", 0.2502, 0.6573, 0.612], ["O", "4e", 0.2398, 0.1369, 0.0686], ["O", "4e", 0.2916, 0.5988, 0.3833], ["O", "4e", 0.2969, 0.5945, 0.2364], ["O", "4e", 0.3486, 0.168, 0.8181], ["O", "4e", 0.4023, 0.6643, 0.9646], ["O", "4e", 0.4176, 0.0687, 0.1879]], "relaxed_in": "r²SCAN", "starting_structure": "a measured one from the Crystallography Open Database"}, "values": {"mean_charges_e": {"Pb": 1.59, "P": 3.87, "O": -1.56}, "charges_of_unlike_sites_e": {"O1": -1.61, "O2": -1.54, "O3": -1.53, "O4": -1.54, "O5": -1.53, "O6": -1.53, "O7": -1.6, "O8": -1.6, "O9": -1.53, "O10": -1.53, "O11": -1.53, "O12": -1.61}, "mean_basin_volumes_Å3": {"Pb": 21.8, "P": 2.9, "O": 16.3}}, "ground_state": {"method": "r²SCAN", "program": "our DFT code", "energy_above_hull_meV_per_atom": 0, "magnetic_order": "none"}, "notes_on_the_results": {"notes": ["The remaining notes are on the crystal's structure and ground state.", "The ground state's band edges weren't searched for again with spin–orbit coupling, so its gap with that may be too wide."]}, "run_times": {"this_property": ["Our DFT code, r²SCAN single point with Bader charges (72 atoms, 40 k-points): 55 s on 16 vCPUs (AMD EPYC)."]}}